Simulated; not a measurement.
{"step": "MoO2Cl2* → MoOCl2* + O*", "covered_by": "I*, 7 in the cell, or 5.6 a nm²", "face": "tetragonal MoSi₂(112)", "about": "Part of a network of reactions for the thermal atomic layer deposition of MoSi2 on itself. The slab was cut from the crystal at rev-vdW-DF2's lattice (a = 3.215, c = 7.867 Å), and is 8.3 Å thick, with its lowest 57% of atoms held and Si outermost. In rev-vdW-DF2 it had the lowest surface energy of 19 endings of 9 low-index faces that aren't polar, each in its smallest cell, at chemical potentials midway between those of the film's equilibria with its two neighbouring solids. In rev-vdW-DF2's tests of this slab with Cl, CO and an adatom, a finer k-mesh than the energies' moved an energy of adsorption by up to 0.02 eV (1.8%), a wider cell (where the site was the same) by 0.03 eV (2.3%), and more held layers by 0.09 eV (7.4%), where the percentages are of those energies' mean size. Its outer atoms shift off their symmetric places, in patterns that lie within 0.02 eV a cell of one another. The film is taken to be this form of the crystal, though it may grow in another, or be amorphous.", "method": "Plane-wave PAW DFT in our DFT code. rev-vdW-DF2 made the structures and vibrations, from starts that learned potentials proposed, and r²SCAN+rVV10, optB88-vdW and RPBE are single points on those structures. optB88-vdW is close kin to rev-vdW-DF2, so their agreement shows little. RPBE has no dispersion, so it binds large fragments too weakly, to the slab and to each other. A star marks what is adsorbed. Energies are electronic, with no zero-point energy unless they say so. PET-MAD ran with D3 dispersion. The slab is Mo24Si60, with its lowest 48 atoms held, in a cell of 1.24 nm² by 25 Å, with a dipole correction. Its k-mesh is 2×2 shifted for structures and 3×3 for energies, which are extrapolated from a Gaussian smearing of 0.2 eV. Each energy had a search for lower electronic states. rev-vdW-DF2's also tested for a magnet, and the other methods have spin only where it found one. In a bond or a structure the slab's atoms are marked (s) and the layer's (l), and z is from the slab's highest atom under the layer alone. Atoms count as bonded within 1.22 times the sum of their covalent radii plus 0.1 Å, and hollows of different stacking aren't told apart. Wavenumbers are with the slab held still, so by the reduced mass the stretch of a bond to one of its atoms is too low, by up to about half where that atom is much the lighter. The layer is held still too, so the stretch of a heavy atom's bond to one of its light atoms can be several times too low. The layer's copies are spectators, and whatever the equation names is added to them. Every structure has that same count, which stay whole on the slab but are arranged anew, and its energy is taken against the layer alone, as its own search arranged it, which needn't be the lowest way. What is added can squeeze the spectators into the rest of a small cell, which can cost more than on a wide face at this coverage. Only a metal atom that is added, bare or in a complex, may bond to spectators, and not if one of its ligands is their like. Any other bond to one counts as another species, and so as another step. Whether such a layer would form, or last at a process's temperature, isn't tested here. Each reactant and product is at its lowest found, in a cell of its own with the whole layer. But MoO2Cl2* was sought by landing the free molecule, so a lower form may lie behind a barrier. A path may pass through such a form, and the values still count from the given one.", "the_layer_alone_in_rev-vdW-DF2": {"copies_by_their_bonds": {"I to 1 Si": 6, "I to 1 Mo and 2 Si": 1}, "it_rebuilds_the_face": "It moves atoms of the slab by up to about 1.0 Å."}, "search": "The learned potential PET-MAD began 18 scans and 40 guesses with the bonds half made, tried tops in 112 further arrangements of the spectators, and refined the lowest. A further search put DFT's top on the clean face among the spectators. DFT tried only the lowest few paths, and a lower one may exist. Moves between sites, of the spectators too, are taken to be faster than the step.", "known_errors": ["Against 15 barriers of small molecules on Ru, Rh, Ir and NiAl, derived from measurements (three are those of functionals that match molecular beams, one of them RPBE), the mean absolute error was 0.41 eV (46% of the mean size) in rev-vdW-DF2, 0.50 (55%) in r²SCAN+rVV10, 0.35 (39%) in optB88-vdW and 0.16 (18%) in RPBE. On average rev-vdW-DF2 put the 7 from the gas 0.56 eV (77%) too low, the 5 splittings on the surface 0.29 eV (31%) too low and the 3 recombinations 0.28 eV (22%) too high. In rev-vdW-DF2, 29 differences between them of over 0.2 eV (0.87 on average) were 58% off, and 86% had the right sign. So rev-vdW-DF2 missed our pass mark (0.2 eV and 25%, with differences under 50% off and 85% right in sign). RPBE met it. Trends between faces are barely tested. No measured case had a halogen, a precursor or a large ligand, or was on Mo or a silicide.", "In all 26 whole reactions that were checked against tabulated enthalpies (of metal halides, carbonyls and RuO₄), all four methods put the way from the gaseous precursor to the film too far uphill, by a mean 1.6 to 1.9 eV a molecule (47% to 57% of the mean size). Their spread doesn't show this error, and how it's shared among the steps is unknown.", "That check is of clean faces. Among spectators only two values were checked, water's binding among O on Ru and CO's barrier to burning among O on Rh (with 0.44 of a layer, against the measured 0.5), and the mean absolute error was 0.18 eV (20% of the mean size) in rev-vdW-DF2, 0.33 (37%) in r²SCAN+rVV10, 0.18 (21%) in optB88-vdW and 0.27 (30%) in RPBE. These are too few for a pass.", "A lower arrangement may exist. A fragment that is no step's reactant has seldom had such a start.", "Of 161 random states and tops on covered faces, a search twice as long from another seed found one lower by over 0.1 eV for 29 (18%), by 1.12 eV at most, and only a higher one for 25. It found one for 1 of the 2 that had none.", "In 14 random cases with no spin in the narrower cells, VASP's r²SCAN+rVV10 gave the saddles' heights over their two ends within 0.008 eV of this program's on average (1.0% of their mean size), and 0.04 eV at worst."], "outcome": "The top is a saddle that was converged on DFT's forces, with a negative curvature along its mode. DFT relaxations from its two sides gave the structures before and after it. Those could stop at 0.05 eV/Å, so either may be a shelf and no true minimum.", "top_above_the_reactants_eV": {"covered": {"rev-vdW-DF2": 0.59, "r²SCAN+rVV10": 0.5, "optB88-vdW": 0.54, "RPBE": 0.54, "range": "0.09 eV, 17% of their mean size (0.09 eV without RPBE)"}, "clean": {"rev-vdW-DF2": 0.39, "r²SCAN+rVV10": 0.17, "optB88-vdW": 0.47, "RPBE": 0.52}}, "top_above_the_free_molecule_eV": {"covered": {"rev-vdW-DF2": -1.09, "r²SCAN+rVV10": -1.64, "optB88-vdW": -1.12, "RPBE": 1.58, "range": "3.22 eV, 237% of their mean size (0.55 eV without RPBE)", "signs": "differ, but only by RPBE's"}, "clean": {"rev-vdW-DF2": -2.57, "r²SCAN+rVV10": -3.07, "optB88-vdW": -2.55, "RPBE": -0.88}}, "rise_of_the_top_from_the_clean_face_eV": {"rev-vdW-DF2": 1.48, "r²SCAN+rVV10": 1.43, "optB88-vdW": 1.44, "RPBE": 2.46, "range": "1.03 eV, 60% of their mean size (0.05 eV without RPBE)", "signs": "agree"}, "entrance": "PET-MAD pressed the molecule through the layer onto the slab and lifted it off in several ways, and DFT relaxed only the highest point of the lowest one or two, with the height of its centre held and springs that keep its bonds from stretching far, which can raise it. A point whose layer then moved by over 0.8 Å is passed over, so the easiest way in may be lower. It lay 1.7 Å from the slab, and at -0.10 eV against the free molecule in rev-vdW-DF2. So no clear barrier over the gas was seen, but the potential may hide one further in. The layer moved by up to 0.6 Å in that relaxation, so a point further in may lie higher.", "rates": {"about": "By transition-state theory, at kT/h over the highest in free energy of the top and the two sides, with no tunnelling, diffusion or count of equivalent paths. Where two fragments meet, a constant is per site, and is to be multiplied by both coverages. The adsorbate's atoms vibrate harmonically on a rigid slab, with imaginary modes and those under 50 cm⁻¹ raised to that, which understates the entropy of what is loosely bound. They leave out the layer's own vibrations and the entropy of its arrangements. The products apart have no energy here, so no rise to them is counted.", "°C": [200, 300, 400], "forward": {"rev-vdW-DF2_zero_point_change_to_the_top_eV": -0.02, "rev-vdW-DF2_prefactor_over_the_top_at_300_°C_per_s": "1.0e+13", "log10_rate_constant_per_s": {"rev-vdW-DF2": [7.0, 8.1, 8.8], "r²SCAN+rVV10": [7.9, 8.9, 9.5], "optB88-vdW": [7.5, 8.5, 9.2], "RPBE": [7.4, 8.4, 9.1], "range": [0.9, 0.8, 0.7], "range_without_RPBE": [0.9, 0.8, 0.7]}}, "from_the_gas": {"about": "Of an ideal gas that is trapped at every collision, and then either leaves or takes this step, on 15 sites a nm². It assumes a free way to where the path begins, which may be a ready hole in the layer, so the real chance may be orders of magnitude lower.", "collisions_per_site_and_s_at_10_Pa": [5700.0, 5200.0, 4800.0], "log10_chance_per_collision_if_the_way_in_is_free": {"rev-vdW-DF2": [0.0, 0.0, 0.0], "r²SCAN+rVV10": [0.0, 0.0, 0.0], "optB88-vdW": [0.0, 0.0, 0.0], "RPBE": [-23.6, -20.5, -18.3], "range": [23.6, 20.5, 18.3], "range_without_RPBE": [0.0, 0.0, 0.0]}}}, "in_rev-vdW-DF2": {"apart": {"MoO2Cl2*": "Mo to 2 Mo and 5 Si; Cl to 1 Si; O to 1 Mo and 1 Si; O to 2 Si; Mo to a spectator's I"}, "along_the_path": {"before": {"eV_against_the_top_on_the_structures_mesh": -0.56, "parting_Mo1–O5_Å": 2.16, "bonded": "Mo to 2 Mo and 5 Si; Cl to 1 Si; O to 1 Mo and 1 Si; O to 2 Si; Mo to a spectator's I"}, "top": {"eV_against_the_top_on_the_structures_mesh": 0.0, "parting_Mo1–O5_Å": 2.56, "bonded": "Mo to 2 Mo and 5 Si; Cl to 1 Si; O to 1 Mo and 1 Si; O to 2 Si"}, "after": {"eV_against_the_top_on_the_structures_mesh": -0.81, "parting_Mo1–O5_Å": 3.14, "bonded": "Mo to 2 Mo and 4 Si; Cl to 1 Si; O to 1 Mo and 1 Si; O to 1 Mo and 2 Si"}}, "at_the_top": {"bonds_to_the_slab_Å": {"Mo1–Si(s)": [2.52, 2.58, 2.58, 2.62, 3.08], "Mo1–Mo(s)": [3.12, 3.18], "Cl2–Si(s)": [2.16], "O4–Si(s)": [1.7], "O4–Mo(s)": [2.09], "O5–Si(s)": [1.72, 1.73]}, "own_bonds_Å": {"Mo1–Cl2": 2.62, "Mo1–Cl3": 2.36, "Mo1–O4": 2.14}, "bader_charge_e": -3.11, "bader_charges_e": {"Mo1": 0.97, "Cl2": -0.65, "Cl3": -0.54, "O4": -1.34, "O5": -1.55}, "work_function_eV": {"the_layer_alone": 5.22, "with_it": 5.27}, "moment_of_the_cell_μB": 0.48, "wavenumbers_cm-1": "219i 84 114 126 145 164 173 191 295 318 356 410 485 584 650", "to_the_nearest_spectators_Å": ["Cl2–I(l) 3.56", "Cl3–I(l) 3.63", "Cl3–I(l) 3.63"], "structure_Å": "Mo1 0.00 0.00 0.41; Cl2 -2.04 0.91 1.79; Cl3 0.74 -0.31 2.63; O4 1.33 -1.66 0.13; O5 -1.13 -2.28 0.63; Si(s) -0.02 -0.14 -2.17; Mo(s) 2.36 -0.90 -1.52; Mo(s) -0.78 2.25 -1.60; Si(s) 1.62 1.49 -0.81; Si(s) -1.67 -1.54 -0.82; Si(s) 0.39 -3.05 0.37; Si(s) -2.37 0.82 -0.35; I(l) -4.56 -1.54 1.27; I(l) 4.27 0.45 2.28; I(l) 1.05 -3.93 2.57"}}, "notes": ["In RPBE the reactant lies above the free molecule at this structure, so barriers and rates from that state mean little there."], "doubts": ["Some of these results are doubtful; see the notes after them."], "notes_on_the_results": {"doubts": ["MoO2Cl2*, with the layer, moves an atom of the slab by about 1.16 Å, so it doesn't simply lie on the face as that was cut.", "In rev-vdW-DF2 1 of 5 starts of MoO2Cl2* on the clean face didn't stay as they were. The lowest of those became MoOCl2* + O*, 0.07 eV below the given state, which may be short-lived.", "The top, with the layer, moves an atom of the slab by about 1.14 Å, so it doesn't simply lie on the face as that was cut."]}, "run_times": ["a search for a fragment's layers with the learned potential PET-MAD (102 atoms): 2,400 s on 16 vCPUs (AMD EPYC).", "anneals by molecular dynamics, and relaxations with a learned potential, and not DFT (91 atoms): 99 s on one shared H100.", "relaxations with a learned potential, and not DFT (91 atoms): 2 s on one shared H100.", "rev-vdW-DF2 relaxation of a slab in our DFT code, 5 runs (91 atoms): 82 to 230 s each on 16 vCPUs (AMD EPYC, Intel Xeon).", "rev-vdW-DF2 single point on a slab in our DFT code, with a search for lower electronic states, 3 runs (91 to 96 atoms): 75 to 348 s each on 16 vCPUs (AMD EPYC, Intel Xeon).", "a search for a fragment's poses with the learned potential PET-MAD (89 atoms): 1,492 s on 16 vCPUs (AMD EPYC).", "a search for a step's saddles with the learned potential PET-MAD, 3 runs (89 to 96 atoms): 1,049 to 1,860 s each on 16 vCPUs (AMD EPYC).", "a search for a fragment's poses among spectators with the learned potential PET-MAD (96 atoms): 2,239 s on 16 vCPUs (Intel Xeon).", "rev-vdW-DF2 search for a saddle and its ends in our DFT code, with the learned potential PET-MAD choosing the steps, 3 runs (96 atoms): 510 to 1,197 s each on 16 vCPUs (AMD EPYC).", "r²SCAN+rVV10 single point on a slab in our DFT code, with a search for lower electronic states, 2 runs (91 to 96 atoms): 192 to 679 s each on 16 vCPUs (AMD EPYC, Intel Xeon).", "optB88-vdW single point on a slab in our DFT code, with a search for lower electronic states, 2 runs (91 to 96 atoms): 60 to 380 s each on 16 vCPUs (AMD EPYC).", "RPBE single point on a slab in our DFT code, with a search for lower electronic states, 2 runs (91 to 96 atoms): 61 to 609 s each on 16 vCPUs (AMD EPYC, Intel Xeon).", "rev-vdW-DF2 force constants of an adsorbate by finite differences in our DFT code (96 atoms): 835 s on 16 vCPUs (AMD EPYC)."]}